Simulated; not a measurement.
{"series": "Capture at the levels of Rh_Si in SiGe, ordered as zinc blende (the real alloy is random)", "what_changes": "the charge", "about": "These values are gathered from the members' own records, and the series may have further members that aren't given here. A pair of members is compared in the methods that have both. The methods disagree on it if two put it in opposite orders, each by more than any stated margin, and it's otherwise too close to tell if one is within that margin. Signs are counted likewise. A percentage is null where the mean size is within the margin. Agreement between methods doesn't show that they're right.", "quantities": [{"quantity": "the level above the valence band, in eV", "methods_and_checks": ["DFT, in supercells of 120 to 224 sites, with the screened hybrid HSE06, r²SCAN with 1/ε∞ of exact exchange (DD-r²SCAN), the middle-range hybrid HISS and plain r²SCAN. Each has its own band edges and its own curves, along the line between the two charges' minima. A small v is a vacancy. HSE06's levels passed their lab check, missing 55 measured ones, mostly in Si, Ge and GaN, by 0.13 eV on average (10% of the gap), while HISS's and r²SCAN's failed it. HSE06's differences within a host missed by 0.14 eV, nearly their own mean size, its only three in oxides were about 0.4 eV too shallow, and no gate oxide or silicon nitride was checked."], "members": [{"member": "(+1/0)", "note": "Its own record has further notes. The search for starts, in HSE06 or r²SCAN, met a state well under its own lowest Rh_Si(0), at this charge or another, in which the host had rearranged further or another defect had formed. That state wasn't taken as a start.", "HSE06": 0.48, "DD-r²SCAN": 0.48, "HISS": 0.58, "r²SCAN": 0.36}, {"member": "(0/-1)", "note": "Its own record has further notes. The search for starts, in HSE06 or r²SCAN, met a state well under its own lowest Rh_Si(0), at this charge or another, in which the host had rearranged further or another defect had formed. That state wasn't taken as a start. The search for starts, in HSE06 or r²SCAN, met a state well under its own lowest Rh_Si(-1), at this charge or another, in which the host had rearranged further or another defect had formed. That state wasn't taken as a start.", "HSE06": 0.76, "DD-r²SCAN": 0.81, "HISS": 0.93, "r²SCAN": 0.66}], "agreement": {"margin": 0.03, "all methods": {"on_each_member's_sign": {"agree": 2, "disagree": 0}, "on_each_pair's_order": {"disagree": 0}}, "DD-r²SCAN against HSE06": {"on_each_member's_sign": {"agree": 2, "disagree": 0}, "on_each_pair's_order": {"disagree": 0}, "mean_difference": 0.025, "mean_absolute_difference_as_percent_of_the_mean_size": 4.0, "mean_absolute_difference_in_changes_between_members_as_percent_of_their_mean_size": 17.9}, "HISS against HSE06": {"on_each_member's_sign": {"agree": 2, "disagree": 0}, "on_each_pair's_order": {"disagree": 0}, "mean_difference": 0.135, "mean_absolute_difference_as_percent_of_the_mean_size": 21.8, "mean_absolute_difference_in_changes_between_members_as_percent_of_their_mean_size": 25.0}, "r²SCAN against HSE06": {"on_each_member's_sign": {"agree": 2, "disagree": 0}, "on_each_pair's_order": {"disagree": 0}, "mean_difference": -0.11, "mean_absolute_difference_as_percent_of_the_mean_size": 17.7, "mean_absolute_difference_in_changes_between_members_as_percent_of_their_mean_size": 7.1}}}, {"quantity": "the mean of the two charges' relaxation energies, in eV", "methods_and_checks": ["DFT, in supercells of 120 to 224 sites, with the screened hybrid HSE06, r²SCAN with 1/ε∞ of exact exchange (DD-r²SCAN), the middle-range hybrid HISS and plain r²SCAN. Each has its own band edges and its own curves, along the line between the two charges' minima. A small v is a vacancy. These missed their lab check: 20 in HSE06, mostly in GaN, were too large by 0.17 eV on average (53% of their mean), as an offset and not a factor, though changes within a host were good to 28%."], "members": [{"member": "(+1/0)", "note": "Its own record has further notes.", "HSE06": 0.15, "HISS": 0.16, "r²SCAN": 0.07}, {"member": "(0/-1)", "note": "Its own record has further notes.", "HSE06": 0.2, "DD-r²SCAN": 0.18, "HISS": 0.21, "r²SCAN": 0.15}]}, {"quantity": "the classical barrier to capturing an electron, in eV, where the level is in the gap and the curves give one under 2.5", "methods_and_checks": ["DFT, in supercells of 120 to 224 sites, with the screened hybrid HSE06, r²SCAN with 1/ε∞ of exact exchange (DD-r²SCAN), the middle-range hybrid HISS and plain r²SCAN. Each has its own band edges and its own curves, along the line between the two charges' minima. A small v is a vacancy. These missed their lab check: half of 16 in HSE06 were 0.12 to 2.3 eV where the measured activation energy is under 0.09, so a high one doesn't show that the real capture is slow."], "members": [{"member": "(+1/0)", "note": "Its own record has further notes. HSE06's, DD-r²SCAN's, HISS's and r²SCAN's rest on an extended curve."}, {"member": "(0/-1)", "note": "Its own record has further notes. HSE06's, DD-r²SCAN's, HISS's and r²SCAN's rest on an extended curve.", "HSE06": 0.03, "DD-r²SCAN": 0.03, "HISS": 0.07, "r²SCAN": 0.0}]}, {"quantity": "the classical barrier to capturing a hole, in eV, where the level is in the gap and the curves give one under 2.5", "methods_and_checks": ["DFT, in supercells of 120 to 224 sites, with the screened hybrid HSE06, r²SCAN with 1/ε∞ of exact exchange (DD-r²SCAN), the middle-range hybrid HISS and plain r²SCAN. Each has its own band edges and its own curves, along the line between the two charges' minima. A small v is a vacancy. These missed their lab check: half of 16 in HSE06 were 0.12 to 2.3 eV where the measured activation energy is under 0.09, so a high one doesn't show that the real capture is slow."], "members": [{"member": "(+1/0)", "note": "Its own record has further notes. HSE06's, DD-r²SCAN's, HISS's and r²SCAN's rest on an extended curve."}, {"member": "(0/-1)", "note": "Its own record has further notes. HSE06's is 0.5 to 0.7, by where the extension begins. DD-r²SCAN's, HISS's and r²SCAN's rest on an extended curve. In HSE06 the range of the hole's barrier includes an extension from a point at which two orbitals seem to mix, which tends to be too high."}]}]}